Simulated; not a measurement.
{"formula": "LaBiO4", "space_group": "P2_1/c", "property": "lattice thermal conductivity", "of": {"temperature_K": 600}, "method": {"name": "the phonons' Boltzmann equation with three-phonon, four-phonon and isotope scattering, and wave-like tunnelling between branches, on forces from r²SCAN", "program": "The DFT code, phono3py 4.13 and FourPhonon 1.3, with our own scripts for the force constants", "known_error": "In our test of r²SCAN near 300 K on 7 crystals with such strongly damped phonons, it was typically a factor of 1.4 from the measured value, and mostly too low."}, "notes": ["The crystal is taken as perfectly ordered, and any mixing of its elements on one kind of site, as in a solid solution, would usually lower the conductivity, and greatly if their masses differ widely.", "The conductivity is a mean over directions, for the perfect lattice as it is at 0 K, whether or not that survives to this temperature.", "The force constants were fitted to the forces in 70 randomly displaced supercells, with Born charges found by perturbation theory with r²SCAN.", "The strongest bonds set the cubic forces' share, which says little of a loosely held atom.", "The carriers' medians are weighted by the heat that each mode carries, and that of the free path needn't be the product of the other two. These medians follow whichever modes still carry the heat, so more scattering can raise them.", "Branches are counted from the lowest at each wavevector.", "The phonons' mesh has 225 wavevectors, and a listed mode's share of the heat is that of all its equivalent wavevectors together. The modes nearest Γ also stand for the longer waves that the mesh misses, so their shares, and those of the lowest frequencies, depend on the mesh.", "Tunnelling between branches is in the conductivity, and is left out of the shares of the heat and of the medians.", "Wavevectors q are in the reciprocal axes of the conventional cell.", "The vibrations are calculated without spin–orbit coupling, which can shift them with such heavy atoms.", "The remaining notes are on the crystal's structure and ground state.", "The gap in r²SCAN is typically 20 to 30% too narrow, by our tests."], "caution": "Some of these results are doubtful; see the notes after them.", "values": {"conductivity_W_per_m_K": 2.1, "conductivity_by_axis_W_per_m_K": {"a": 1.6, "b": 2.3, "c": 2.6}, "isotopically_pure_conductivity_W_per_m_K": 2.1, "conductivity_in_100_nm_grains_W_per_m_K": 1.8, "conductivity_by_axis_within_one_100_nm_grain_W_per_m_K": {"a": 1.3, "b": 1.9, "c": 2.0}, "frequency_below_which_heat_is_carried_in_100_nm_grains_cm-1": {"50%": 57, "90%": 192}, "percent_of_heat_by_the_lowest_three_branches_in_100_nm_grains": 61, "lattice_thermal_diffusivity_mm2_per_s": 0.81, "isochoric_heat_capacity_MJ_per_m3_K": 2.63, "heat_carriers": {"median_free_path_nm": 15, "median_speed_km_per_s": 2.4, "median_lifetime_ps": 6.2, "percent_of_heat_capacity_that_carries_half_the_heat": 0.52}, "frequency_below_which_heat_is_carried_cm-1": {"50%": 50, "90%": 138}, "percent_of_heat_by_frequency_cm-1": {"0 to 50": 50, "50 to 100": 32, "100 to 150": 9, "150 to 200": 2, "200 to 250": 1, "250 to 300": 1, "300 to 350": 1, "over 350": 5}, "percent_of_heat_by_branch": {"1": 21, "2": 25, "3": 22, "4": 5, "5": 3, "6": 1, "7 to 72": 22}, "modes_that_carry_the_most_heat": [{"branch": 3, "at": "q = (0, 0, 1/5)", "equivalent_wavevectors": 2, "frequency_cm-1": 46, "speed_km_per_s": 5.2, "lifetime_ps": 17, "percent_of_heat": 5.8}, {"branch": 3, "at": "q = (0, 1/9, 0)", "equivalent_wavevectors": 2, "frequency_cm-1": 34, "speed_km_per_s": 5.1, "lifetime_ps": 19, "percent_of_heat": 4.4}, {"branch": 3, "at": "q = (0, 1/9, 1/5)", "equivalent_wavevectors": 4, "frequency_cm-1": 57, "speed_km_per_s": 4.9, "lifetime_ps": 6.9, "percent_of_heat": 3.3}, {"branch": 2, "at": "q = (0, 1/9, 0)", "equivalent_wavevectors": 2, "frequency_cm-1": 20, "speed_km_per_s": 3.1, "lifetime_ps": 37, "percent_of_heat": 3.1}, {"branch": 1, "at": "q = (1/5, 1/9, 0)", "equivalent_wavevectors": 4, "frequency_cm-1": 27, "speed_km_per_s": 2.6, "lifetime_ps": 22, "percent_of_heat": 3.0}, {"branch": 1, "at": "q = (0, 0, 1/5)", "equivalent_wavevectors": 2, "frequency_cm-1": 20, "speed_km_per_s": 2.4, "lifetime_ps": 41, "percent_of_heat": 2.9}, {"branch": 2, "at": "q = (0, 1/9, 1/5)", "equivalent_wavevectors": 4, "frequency_cm-1": 30, "speed_km_per_s": 2.7, "lifetime_ps": 20, "percent_of_heat": 2.9}, {"branch": 2, "at": "q = (0, 0, 1/5)", "equivalent_wavevectors": 2, "frequency_cm-1": 26, "speed_km_per_s": 3.0, "lifetime_ps": 23, "percent_of_heat": 2.6}], "heat_capacity_weighted_anharmonic_linewidth_percent_of_frequency": 5.0, "cubic_forces_at_classical_thermal_displacements_percent_of_harmonic": 22, "four_phonon_percent_of_heat_carrying_phonons_scattering": 11, "tunnelling_percent_of_conductivity": 24}, "structure": {"cell": {"a": 7.945, "b": 5.706, "c": 8.001, "beta": 99.07}, "sites": [["La", "4e", 0.1429, 0.2323, 0.3959], ["Bi", "4e", 0.3375, 0.7304, 0.191], ["O", "4e", 0.1169, 0.5146, 0.1681], ["O", "4e", 0.1631, 0.5036, 0.626], ["O", "4e", 0.3283, 0.6259, 0.9365], ["O", "4e", 0.4305, 0.0958, 0.8063]], "relaxed_in": "r²SCAN", "starting_structure": "a calculated one from the Alexandria database"}, "ground_state": {"method": "r²SCAN", "program": "dft", "energy_above_hull_meV_per_atom": 0, "magnetic_order": "none"}, "notes_on_the_results": {"notes": ["The conductivity would be 10% higher without four-phonon scattering, and unchanged in the relaxation-time approximation.", "Our own correction for the longest sound waves, which phono3py's mesh samples poorly, gives 14% of the conductivity.", "The grains' walls are taken to scatter every phonon. The conductivity in grains includes 0.50 W/(m K) of tunnelling, which was calculated again with the walls' scattering added to the modes' widths. The values by axis within one grain include tunnelling.", "Tunnelling isn't calculated again for the mean values without four-phonon scattering and with one isotope of each element, but is held at 0.50 W/(m K).", "By the fitted force constants, the lowest optical mode at Γ is 64 cm⁻¹, moving the atoms mostly along a, with 51% of its kinetic energy on La and 40% on Bi; and the lowest mode of the waves that double the cell, at q = (1/2, 0, 0), is 39 cm⁻¹, moving the atoms mostly along b, with 55% of its kinetic energy on Bi, 29% on La and 16% on O. Under 40 cm⁻¹ the fit can be off by tens of cm⁻¹, and can hide a weak instability. A mode can be low because its atoms are heavy, so these shares needn't show which atom is held most loosely.", "At 600 K its phonons are strongly damped. Heat then also shifts their frequencies, which is left out, and can change the value by a third or more.", "A separate calculation of its harmonic spectrum, by frozen waves, found no imaginary mode at its own wavevectors."]}, "run_times": {"this_property": ["Drawing of randomly displaced supercells: 2 s on 4 vCPUs (AMD EPYC).", "r²SCAN single point, 74 runs: from 9 s (72 atoms, 6 k-points) to 63 s (72 atoms, 18 k-points) on 16 vCPUs, summing to 28 min.", "r²SCAN DFPT permittivity and Born charges with their ground state (24 atoms, 72 k-points, further k-points of its own for the field's response): 1.9 min on 16 vCPUs (AMD EPYC).", "phono3py and FourPhonon, phonon Boltzmann transport with three-phonon scattering and randomly sampled four-phonon processes, after a fit of force constants to given forces (24 atoms, 225 three-phonon q-points): 7.3 min on 16 vCPUs (AMD EPYC).", "Together these used 10 vCPU-hours."]}}